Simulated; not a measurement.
{"formula": "CsTa3O6(SeO3)2", "space_group": "P-3m1", "property": "the band gap in LAK, TASK, mTASK or HLE17, semilocal stand-ins for a hybrid", "method": {"name": "a meta-GGA made for gaps, starting from the crystal as relaxed in r²SCAN", "program": "VASP 6.6.1", "settings": {"functional": "TASK"}, "run_in": "TASK", "in_general": "Each meta-GGA is self-consistent on the ground state's structure and magnetic order, without spin–orbit coupling. In our tests against measured gaps, mean errors for s–p semiconductors and wide-gap insulators were: TASK +0.1 and −0.5 eV, mTASK +0.4 and +0.5, LAK −0.2 and −2.4, HLE17 −0.3 and −1.7, and r²SCAN −0.6 and −2.5. All were low for oxides with empty d shells, and TASK averaged −0.7 in oxides and fluorides. VASP gives the levels, and our own scripts find the band edges. Any check in GPAW calls Libxc through a wrapper of our own for LAK and HLE17, and makes some of its PAW files afresh."}, "structure": {"cell": {"a": 5.549, "c": 10.662}, "sites": [["Cs", "1a", 0, 0, 0], ["Ta", "1b", 0, 0, 0.5], ["Ta", "2d", "1/3", "2/3", 0.3016], ["Se", "2d", "1/3", "2/3", 0.7501], ["O", "6i", 0.1658, 0.8342, 0.3918], ["O", "6i", 0.4925, 0.5075, 0.8233]], "relaxed_in": "r²SCAN", "starting_structure": "a measured one from the Crystallography Open Database"}, "values": {"band_gap_in_TASK_in_eV": 3.81, "excess_of_the_least_direct_gap_over_the_band_gap_in_TASK_in_eV": 0}, "notes_on_the_results": {"notes": ["Band gap in TASK, by VASP, on the structure that r²SCAN gave: 3.81 eV, direct, at Γ.", "Band gap in r²SCAN itself, by our DFT code in the ground state: 3.16 eV, direct, at Γ."]}, "run_times": {"this_calculation": ["VASP, TASK ground state and band-edge search (18 atoms, 48 k-points): 5.3 min on 16 vCPUs (AMD EPYC)."]}}